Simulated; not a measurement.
{"formula": "CaMg3Ta2N6", "space_group": "C2/m", "property": "refractive index and optical absorption", "method": {"name": "r²SCAN by independent particles, moved to HSE06's gap, without excitons, local fields, phonons or spin–orbit coupling", "program": "dft", "known_error": "In our tests on 54 crystals with direct gaps over 1.2 eV, it missed the refractive index measured below the gap by 3% on average, while Abbe numbers were about a quarter too high, and absorption near the edge was often only half the measured."}, "notes": ["The onsets share the error of HSE06's gap. In our tests on 150 semiconductors to which it gave 1 to 4 eV, HSE06 missed the measured gap by 0.3 eV on average, and was up to about 1 eV too narrow in ionic ones.", "The remaining notes are on the crystal's structure and ground state.", "The gap in r²SCAN is typically 20 to 30% too narrow, by our tests."], "caution": "Some of these results are doubtful; see the notes after them.", "structure": {"cell": {"a": 14.153, "b": 3.116, "c": 6.251, "beta": 101.04}, "sites": [["Ca", "2a", 0, 0, 0], ["Mg", "2c", 0, 0, 0.5], ["Mg", "4i", 0.3265, 0, 0.1623], ["Ta", "4i", 0.342, 0, 0.663], ["N", "4i", 0.1722, 0, 0.1103], ["N", "4i", 0.1721, 0, 0.5753], ["N", "4i", 0.4805, 0, 0.7207]], "relaxed_in": "r²SCAN", "starting_structure": "a calculated one from the Alexandria database"}, "values": {"refractive_index_at_long_wavelengths": 2.65, "electronic_permittivity": 7.02, "refractive_index_at_589_nm": 2.89, "refractive_index_at_589_nm_by_polarisation": {"at 35° from c": 2.73, "at 47° from a": 2.81, "along b": 3.11}, "birefringence_at_long_wavelengths": 0.244, "birefringence_at_589_nm": 0.377, "abbe_number": null, "onset_of_direct_absorption_at_1_per_μm_eV": 2.45, "onset_above_band_gap_eV": 0.67, "onset_of_direct_absorption_at_10_per_μm_eV": 2.97, "direct_absorption_at_589_nm_per_μm": 0.45, "efficiency_of_an_ideal_solar_cell_0.5_μm_thick_by_direct_absorption_percent": 12.8}, "ground_state": {"method": "r²SCAN", "program": "dft", "energy_above_hull_meV_per_atom": 81, "magnetic_order": "none"}, "notes_on_the_results": {"notes": ["Every transition is moved up by 0.61 eV, which makes the least direct gap 1.98 eV, as in HSE06. The band gap in HSE06 is 1.78 eV, and without phonons nothing is absorbed between the two.", "The transition across r²SCAN's least direct gap, at Γ, is forbidden or nearly so: its Kane energy 2|p|²/m is under 0.01 eV. The first transition at that point whose mean Kane energy is 1 eV or more lies 0.59 eV higher.", "Direct absorption that is under 1 per μm, but can still matter in a thick piece, begins at the least direct gap of 1.98 eV.", "Some polarisation reaches 1 per μm at 2.30 eV, and at 2.94 eV all of them do, a spread of 0.65 eV. The first polarisation lies along b and the last nearly perpendicular to the bc plane, 90° apart.", "Up to 9 eV, the mean ε₂, smoothed by 0.1 eV, has peaks of 5.0 at 3.4 eV, 6.9 at 4.7 eV and 7.1 at 7.3 eV.", "Light of 589 nm lies above the direct gap, so the index there is the real part of a complex one, which we haven't tested and which can change fast with the wavelength. The mean index rises by 0.2505 from 656 to 486 nm, for an Abbe number of 7.5, which doesn't count, since the crystal absorbs at or near those wavelengths.", "Sunlight (AM1.5G) offers 20.2 mA/cm² above the band gap of 1.78 eV, of which a film 500 nm thick on a mirror, with no reflection at its front, absorbs 9.5 by direct transitions. With only the radiative loss of a perfect absorber with that gap, a film's efficiency would be 12.8%."]}, "run_times": {"this_property": ["HSE06 single point with band energies (12 atoms, 120 k-points, bands at 4 k-points): 30 s on 16 vCPUs (AMD EPYC).", "r²SCAN single point with independent-particle optics (12 atoms, 135 k-points, 95 bands, k·p interpolation between the k-points): 51 s on 4 vCPUs (AMD EPYC).", "r²SCAN single point with independent-particle optics (12 atoms, 135 k-points, 1 k-point for the optics, 31 empty bands): 14 s on 4 vCPUs (AMD EPYC).", "Together these used 12 vCPU-minutes."]}}